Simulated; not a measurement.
{"formula": "C6H2N10O10", "space_group": "P2_1/c", "property": "orbital make-up of the electronic states", "method": {"name": "r²SCAN+rVV10, with Löwdin's projections of the states", "program": "our DFT code", "known_error": "In our tests on 61 crystals, our DFT code and VASP agreed within 0.05 eV on a centre and 1 point on a share nine times in ten, but another choice of orbitals often changes a share by 10 to 60% of itself, and typically moves a centre by 0.1 eV, or by 0.3 for an early metal's d and 0.7 for a metal's p."}, "notes": ["Our DFT code projects the states on free atoms' orbitals, made orthogonal by Löwdin's method, and our own script averages over energy, so counts and shares are approximate.", "A shell's centre is the mean energy of the middle 80% of its filled states, over all its element's atoms, and its marks are the means around their 10% and 90% points. Its count includes its share of the bonds, so a formally empty shell has one too.", "Energies are from the valence-band top, and states are counted down to −12 eV. A shell may have gaps between its marks, so its centre is a mean and needn't be a level. Weight in a distant band can pull a mark far out, and the centre too.", "The shares of the highest filled and the lowest empty state are means over any states that are degenerate with them. Those within 0.3 eV can differ, since a flatter band nearby can outweigh that state.", "The rest of the states lies in shells that aren't named, such as most elements' outer s, or in no orbital, as between the atoms.", "The remaining notes are on the crystal's structure and ground state.", "In a crystal of molecules, the gap in r²SCAN+rVV10 was typically 35 to 45% narrower than by G₀W₀ in our tests."], "caution": "Some of these results are doubtful; see the notes after them.", "values": {"filled_shells": {"C 2p": {"electrons_per_atom": 2.5, "centre_eV": -6.16, "lower_mark_eV": -11.0, "upper_mark_eV": -1.3}, "H 1s": {"electrons_per_atom": 0.6, "centre_eV": -6.39, "lower_mark_eV": -9.1, "upper_mark_eV": -2.9}, "O 2p": {"electrons_per_atom": 4.2, "centre_eV": -3.55, "lower_mark_eV": -8.2, "upper_mark_eV": -0.7}, "N 2p": {"electrons_per_atom": 2.7, "centre_eV": -5.14, "lower_mark_eV": -9.9, "upper_mark_eV": -1.0}}, "shares_within_0.3_eV_of_the_valence_band_top_percent": {"N 2p": 64, "O 2p": 10, "C 2p": 7, "the rest": 19}, "shares_within_0.3_eV_of_the_conduction_band_bottom_percent": {"N 2p": 81, "O 2p": 10, "C 2p": 7, "the rest": 2}, "shares_of_the_highest_filled_state_percent": {"N 2p": 63, "O 2p": 11, "C 2p": 6, "the rest": 19}, "shares_of_the_lowest_empty_state_percent": {"N 2p": 82, "O 2p": 10, "C 2p": 7, "the rest": 2}}, "structure": {"cell": {"a": 7.219, "b": 7.395, "c": 13.47, "beta": 118.54}, "sites": [["C", "4e", 0.0294, 0.1531, 0.1024], ["C", "4e", 0.2285, 0.2425, 0.1481], ["C", "4e", 0.4057, 0.212, 0.1241], ["H", "4e", 0.4656, 0.0738, 0.1374], ["O", "4e", 0.0507, 0.154, 0.7236], ["O", "4e", 0.1925, 0.138, 0.4534], ["O", "4e", 0.3084, 0.7198, 0.7022], ["O", "4e", 0.3934, 0.5231, 0.8368], ["O", "4e", 0.457, 0.203, 0.9666], ["N", "4e", 0.0591, 0.5208, 0.4792], ["N", "4e", 0.0755, 0.719, 0.3487], ["N", "4e", 0.2379, 0.1384, 0.7211], ["N", "4e", 0.3449, 0.2358, 0.5024], ["N", "4e", 0.4129, 0.6655, 0.7983]], "relaxed_in": "r²SCAN+rVV10", "starting_structure": "a measured one from the Crystallography Open Database"}, "ground_state": {"method": "r²SCAN+rVV10", "program": "our DFT code", "energy_above_hull_meV_per_atom": 894, "magnetic_order": "none"}, "notes_on_the_results": {"notes": ["What a shell has below the lowest energy that is counted, as in the 2s bands of N, O and F, is left out, so its count can be short. That limit may run through a band here, so the marks and centres of C 2p may depend on it."]}, "run_times": {"this_property": ["Our DFT code, r²SCAN+rVV10 single point with density of states (56 atoms, 48 k-points, 320-point k-mesh for the density of states): 3.7 min on 16 vCPUs (Intel Xeon)."]}}